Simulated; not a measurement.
{"formula": "BaBeF4", "space_group": "Pnma", "property": "elastic stiffness", "method": {"name": "r²SCAN, from the stresses under strains of about 1% with the atoms relaxed, at 0 K", "program": "dft", "known_error": "In our tests of r²SCAN on semiconductors and insulators without moments, the bulk modulus was typically 6% from the measured one (167 crystals), and the shear modulus 4%, mostly too high (57)."}, "notes": ["The constants are the independent ones, in Voigt's notation, with x along a and y in the plane of a and b.", "The first three moduli are a polycrystal's, as Hill's means of Reuss's and Voigt's bounds, and they give the sound speeds and the Debye temperature. The hydrostatic bulk modulus is a single crystal's, in the limit of zero pressure. The minimum conductivity is Cahill's estimate of what vibrations alone would carry in the same solid fully disordered, at high temperature, and isn't the crystal's.", "An elastically stable crystal can still have unstable vibrations.", "The remaining notes are on the crystal's structure and ground state.", "The gap of a halide in r²SCAN is typically 25 to 35% too narrow, by our tests."], "caution": "Some of these results are doubtful; see the notes after them.", "structure": {"cell": {"a": 8.874, "b": 5.261, "c": 7.042}, "sites": [["Ba", "4c", 0.1874, 0.25, 0.1544], ["Be", "4c", 0.0539, 0.25, 0.6937], ["F", "4c", 0.1738, 0.25, 0.5361], ["F", "4c", 0.389, 0.25, 0.8715], ["F", "8d", 0.08, 0.0121, 0.8211]], "relaxed_in": "r²SCAN", "starting_structure": "a measured one from the Crystallography Open Database"}, "values": {"bulk_modulus_GPa": 61.0, "shear_modulus_GPa": 19.0, "young_modulus_GPa": 51.5, "poisson_ratio": 0.36, "elastically_stable": true, "elastic_constants_GPa": {"C11": 107, "C12": 47.6, "C13": 44.4, "C22": 82.2, "C23": 33.9, "C33": 115, "C44": 5.0, "C55": 30.6, "C66": 23.0}, "density_g_per_cm3": 4.49, "hydrostatic_bulk_modulus_GPa": 60.1, "bulk_modulus_bounds_GPa": [60.1, 61.8], "shear_modulus_bounds_GPa": [14.3, 23.6], "universal_anisotropy_index": 3.3, "bulk_over_shear_modulus": 3.22, "young_moduli_along_x_y_z_GPa": [73.2, 58.9, 93.5], "linear_compressibilities_along_x_y_z_per_TPa": [3.79, 7.96, 4.88], "longitudinal_sound_speed_km_per_s": 4.38, "transverse_sound_speed_km_per_s": 2.05, "mean_sound_speed_km_per_s": 2.31, "debye_temperature_K": 288, "minimum_lattice_thermal_conductivity_W_per_m_K": 0.83}, "ground_state": {"method": "r²SCAN", "program": "dft", "energy_above_hull_meV_per_atom": 0, "magnetic_order": "none"}, "notes_on_the_results": {"notes": ["The crystal is so anisotropic that its polycrystal's shear modulus, and what follows from that, is only a rough guide."]}, "run_times": {"this_property": ["r²SCAN relaxation in a fixed cell for the elastic constants, 7 runs (24 atoms, 60 k-points): from 10 s (2 steps) to 22 s (5 steps) on 16 vCPUs (AMD EPYC), summing to 2.0 min."]}}